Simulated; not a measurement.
{"formula": "LuTaO4", "space_group": "P2/c", "property": "point defect", "of": {"defect": "Zr on Lu's site"}, "method": {"name": "r²SCAN supercell at one k-point, searched from several starting structures in PBEsol, corrected for its size, and set against HSE06's band edges", "program": "VASP 6.6.1, with our DFT code for the band edges and the permittivity, and pydefect 0.10.1 for the correction", "known_error": "Twenty donors' levels were 0.15 eV from measured ones on average, but the seven deeper than 0.1 eV were 0.4 off and the worst 1.4; formation energies were 0.5 eV off for Schottky and Frenkel pairs, nearly all in halides, and a like calculation of neutral oxygen vacancies was 0.8 eV off."}, "notes": ["Charges from +1 to −1 were calculated, in a supercell of 96 atoms whose images lie 10.9 Å apart. There, at one mean-value k-point, away from Γ, VASP relaxed ten defect structures with PBEsol, and then, with r²SCAN, the best at each charge that the defect held. A relaxation stops, often at its first step in the second functional, once it is predicted to gain under 4 meV more in the first or 8 meV in the second, and that gain is counted. One that runs out of steps may have up to 50 meV left. The size correction (after Kumagai and Oba) uses a static permittivity of 14 to 26 by axis.", "Where Zr has a partly filled d or f shell, its levels are less sure, since r²SCAN misplaces such a shell.", "Only the nearest neighbours are listed, so longer bonds may be left out. In such a compound of Ta, HSE06's gap may be too wide as well as too narrow, and the levels' depths err with it. The edges' error also passes into the formation energies of charged states, and of those with a shallow or localised carrier.", "The remaining notes are on the crystal's structure and ground state.", "In a wide-gap oxide of Ti, V, Nb, Ta, Mo or W, the gap in r²SCAN is typically 0 to 15% below the measured edge of absorption, by our tests.", "With spin–orbit coupling a gap in r²SCAN is usually too narrow, so it needn't be nearer the real one than the gap without."], "caution": "Some of these results are doubtful; see the notes after them.", "structure": {"cell": {"a": 5.054, "b": 5.426, "c": 5.232, "beta": 96.04}, "sites": [["Lu", "2e", 0, 0.231, 0.25], ["Ta", "2f", 0.5, 0.6968, 0.25], ["O", "4g", 0.2476, 0.0832, 0.595], ["O", "4g", 0.2669, 0.4328, -0.001]], "relaxed_in": "r²SCAN", "starting_structure": "a calculated one from the Materials Project"}, "values": {"host_band_gap_eV": 5.75, "stable_charges": [1, 0, -1], "transition_levels": [{"charges": "+1/0", "above_valence_band_eV": 4.81, "below_conduction_band_eV": 0.95, "kind": "electron localised at the defect"}, {"charges": "0/-1", "above_valence_band_eV": null, "below_conduction_band_eV": null}], "formation_energy_with_fermi_level_at_valence_band_top_eV": {"+1": -4.11, "0": 0.7, "-1": 6.23}, "formation_energy_with_fermi_level_in_mid_gap_eV": -1.23, "growth_for_these_energies": {"favours_the_defect": "most", "chemical_potentials_from_elements_at_0_K_eV": {"Zr": -2.66, "Lu": -3.91}, "in_equilibrium_with": ["solid Ta₄O₅ (structure by analogy)", "solid Ta₂O₅ (structure by analogy)", "solid ZrO₂ from the Materials Project"]}, "unpaired_electrons": {"+1": 0, "0": 1, "-1": 0}, "capture_of_a_carrier": {"charge_before": 0, "captures": "hole", "zero_phonon_line_eV": 4.81, "relaxation_energy_eV": 0.84, "mean_phonon_energy_meV": 79, "huang_rhys_factor": 10.7, "classical_barrier_to_nonradiative_capture_eV": 4.65, "emission_peak_if_radiative_eV": 3.96, "emission_width_at_300_K_eV": 0.64}}, "ground_state": {"method": "r²SCAN", "program": "our DFT code", "energy_above_hull_meV_per_atom": 0, "magnetic_order": "none"}, "notes_on_the_results": {"notes": ["Aligned by the mean electrostatic potential, HSE06's valence-band top lies 0.74 eV below r²SCAN's, and its conduction-band bottom 0.40 eV above r²SCAN's, whose gap is 4.61 eV with the supercell's settings. These values leave out spin–orbit coupling, which narrows the ground state's gap by 0.10 eV. Unless it is said below, a deep level stays put while those edges move, so its depth changes by that edge's shift.", "At the level (+1/0) the electron is localised on a single Ta (one with 6 O neighbours). Its energy is taken from the orbital that it fills, in the distorted cell with that orbital empty, since r²SCAN would spread it out, and moves with the conduction-band bottom from r²SCAN to HSE06. The level (0/−1) isn't settled, since if the localised electron comes out too deep, it comes out too near the conduction band. The crossing (+1/−1) doesn't depend on that, and lies 5.17 eV above the valence-band top.", "At a charge of +1, it has 8 O at 2.13 to 2.48 Å, where Lu had 8 O at 2.23 to 2.54 Å. At a charge of −1, it has 7 O at 2.08 to 2.37 Å, where Lu had 8 O at 2.23 to 2.54 Å (of which 1 O is now 2.85 Å away), and lies 0.3 Å off the site. At a charge of 0 the defect has the localised electron. 70% of its orbital is on one Ta, with 6% on one Zr nearby. The Ta's 6 bonds to O, of 1.86 to 2.23 Å, lengthen by 0.06 Å.", "At a charge of 0 the defect can capture a hole from the valence-band top, which frees 4.81 eV. The atoms then move, by 1.7 amu^½ Å in mass-weighted distance, and give 0.84 eV to phonons, so the emission peaks at 3.96 eV. Of that relaxation, 0.28 eV is the correction for the cell's size, mostly for the ions' polarisation beyond it. The motion and its forces are only those within the cell. By the forces that set off that motion, the phonons' mean energy is 79 meV, and so the Huang–Rhys factor is 11. That makes the band 0.61 eV wide at half its height in the cold, and 0.64 eV at 300 K. The two states' parabolas cross 4.7 eV up, which is the classical barrier to capture without light. Any error in HSE06's gap passes into these energies. Stiff modes rule the phonons' mean energy, so the Huang–Rhys factor is a lower bound. The hole is taken from its band's edge, though by this method it first traps itself in this crystal, by 0.47 eV, which would lower the zero-phonon line by as much. In our tests in GaN, this method's emission peaks were 0.15 to 0.9 eV too low.", "By this method an electron also traps itself in the perfect crystal, by 0.53 eV, so no more than the rest of its depth binds it to the defect.", "These numbers aren't settled, and are only for information. Counted from the valence-band top, the runs put the level (0/−1) at 5.52 eV.", "O₂ is taken as no richer than at 1000 K and 1 bar, and all else is at 0 K. With the Fermi level less than 4.11 eV above the valence-band top its energy is below zero, so it would form until it had pushed the Fermi level back."]}, "run_times": {"this_property": ["Our DFT code, r²SCAN single point (12 atoms, 72 k-points): 11 s on 4 vCPUs (Intel Xeon).", "Our DFT code, HSE06 single point with band energies (12 atoms, 40 k-points, bands at 5 k-points): 46 s on 16 vCPUs (AMD EPYC).", "Our DFT code, r²SCAN single point with band energies (12 atoms, 126 k-points, bands at 4 k-points): 14 s on 4 vCPUs (Intel Xeon Platinum 8259CL).", "Our DFT code, r²SCAN DFPT Γ-point phonons, permittivity and Born charges with their ground state (12 atoms, 72 k-points, further k-points of its own for the field's response): 4 s on one H100 GPU.", "pydefect, finite-size charge corrections, 17 runs: 2 to 3 s each on 4 vCPUs, summing to 41 s.", "Its runs, timed or not, include those on the perfect crystal, and any on an element, but not those behind its hull of competing phases."]}}